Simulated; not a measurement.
{"material": "rutile TiO₂ with 2 Ga for Ti and 1 O vacancy in 8 formula units, in the lowest arrangement found, as a (110) film at 0% biaxial strain", "wanted": "its permittivity, soft modes and gap, as a capacitor's dielectric", "series": ["rutile TiO₂ with 2 M for Ti and 1 O vacancy in 8 formula units, in the lowest arrangement found, as a (110) film at 0% biaxial strain: M changes", "rutile TiO₂ with 2 Ga for Ti and 1 O vacancy in 8 formula units, in the lowest arrangement found, as a (110) film under biaxial strain: the strain changes", "rutile TiO₂ with 2 Ga for Ti and 1 O vacancy in 8 formula units, in the lowest arrangement found, as a (hkl) film at 0% biaxial strain: the film's plane changes"], "method": "Plane-wave PAW DFT in VASP 6.6.1 (a patched build, r10), at 0 K and without spin, in a neutral periodic cell, Ti₆Ga₂O₁₅. It has a cutoff of 600 eV, mostly the GW potentials, a correction for Pulay stress, and 16 k-points, moved a quarter of a step off Γ. The learned potential PET-MAD relaxed all 16 distinct arrangements of the added and missing atoms, and the film keeps the stress-free cell's. It then searched for distortions from 33 shaken starts, and PBEsol relaxed its lowest minimum. The arrangements had two searches, of which the second and longer favoured symmetric ones, and replaced the first only if PBEsol put it 3 meV per formula unit lower. As the cell repeats, its added Ga atoms form endless rows of sites under 4.7 Å apart. Each functional relaxed the atoms and the lattice itself, and went on downhill wherever a vibration at Γ was unstable, alone or with a strain, whose stiffness was taken from the learned potential. So only distortions with this cell's period were tried. The film is a bulk cell with no surfaces, which can stretch and shear out of its plane. Its strain is counted from the stress-free cell's lattice in the same functional, with the shear that its dopants' order gives it, and is positive in tension. Force constants are by central differences: along all 66 directions in PBEsol, and along the soft and polar ones (13 in r²SCAN+rVV10 and 12 in the LDA) in the others, with PBEsol's between the rest. Optical permittivities and Born charges are by perturbation theory, which VASP doesn't have for meta-GGAs. So each permittivity that is labelled r²SCAN+rVV10 has that functional's structure and forces, but PBEsol's optical part and Born charges on that structure. For fields of 1 MV/cm, the atoms are relaxed at fixed strain under the field's forces on their zero-field Born charges, with the symmetry that the field leaves. Gaps are on a finer mesh through Γ. A hybrid's is for the r²SCAN+rVV10 structure, as PBEsol's gap there plus the hybrid's change from it on a coarse mesh. The dielectric-dependent hybrid is PBE0 with its share of exact exchange set to 1 over PBEsol's mean optical permittivity there. In r²SCAN+rVV10 the force on an atom of Ga has a numerical ripple as it crosses the real-space grid. That was measured by sliding the whole crystal rigidly, at one k-point, and taken off the force constants, though some of it remains in the structure and in the values in a field. ", "definitions": "Permittivities are relative and at fixed strain, for one domain with classical ions at 0 K, and have no part from moving walls, hopping defects or carriers. a, b and c are the conventional axes of the ideal rutile structure, as this cell deforms them. Where it shears them, values along a, b and c are along the three perpendicular directions that lie nearest to them. A mean is a third of the trace. A numerical range is for every force constant being 0.1 eV/Å² stiffer or softer, and a permittivity is given as over a value where a direction that carries a dipole is too flat to resolve. The permittivity between two fields is the change in electric displacement over the change in field, each applied to the relaxed cell. An axis's soft mode is the lowest transverse vibration that gives at least a tenth of the ions' permittivity along it, or else the one that gives most. Where several give about a tenth, a slight change in the forces can change which that is. Even with no strain, a film's plane can split equal vibrations, and so their share. A negative frequency is an imaginary one. A polar distortion is one that allows a polarisation which the ions on their ideal sites wouldn't, and may be only a dopant's off-centring. Shifts are from the nearest ideal sites, less the anions' mean shift. Their polarisation has no part from the electrons, and includes that of the atoms that move around a dopant or vacancy, which isn't ferroelectricity. Space groups hold within 0.012 Å, and coordinations are Hoppe's effective ones. A cell's framework is the bonds of the cations on Ti's sites, up to 1.3 times each one's mean length. The cell counts as its phase while it keeps most of the ideal framework's bonds, gains few others, and keeps roughly its shape, so it may be tilted, distorted, or rebuilt around a dopant.", "known_errors": ["Against measurements, where the first method is judged by marks that were set beforehand. In these checks alone, a cell with any polar distortion counts as having a 1/ε of 0, since none of the measured crystals is ferroelectric.", "1/ε of rutile, anatase, SnO₂ and GeO₂ at room temperature, in r²SCAN+rVV10, PBEsol and the LDA: 7 values are off by a mean 27%, 31% and 21%, or with signs −23%, −31% and −19% (mark 20%). That misses.", "1/ε of rutile, titanates and BaZrO₃ under 50 K, in r²SCAN+rVV10, PBEsol and the LDA: 6 values are off by a mean 32%, 49% and 31%, or with signs −27%, −49% and −2.7% (mark 20%). That misses.", "1/ε between undoped oxides or their axes, in r²SCAN+rVV10, PBEsol and the LDA: 20 changes are off by 23%, 24% and 26% of their mean size (mark 50%); the sign is right in 20, 20 and 20 of 20 (mark 80%). That passes. Scored again afterwards, with each polar cell's own permittivity: 20 changes are off by 24%, 26% and 26% of their mean size; the sign is right in 20, 19 and 20 of 20.", "1/ε with doping or alloying, in rutile, perovskites and MgO, where Al in rutile has only a sign, in r²SCAN+rVV10, PBEsol and the LDA: 7 changes are off by 132%, 122% and 136% of their mean size (mark 50%); the sign is right in 8, 5 and 7 of 10 (mark 80%). That misses. Scored again afterwards, with each polar cell's own permittivity: 7 changes are off by 62%, 72% and 63% of their mean size; the sign is right in 8, 6 and 7 of 10.", "Anatase's soft mode under strain, with no measurement on strained rutile, in r²SCAN+rVV10, PBEsol and the LDA: 3 changes are off by 113%, 121% and 62% of their mean size (mark 50%); the sign is right in 3, 3 and 3 of 3 (mark 100%). That misses.", "SrTiO₃'s permittivity between ±1 MV/cm at room temperature, from a fit that is probably extrapolated, and which of two directions in rutile a field lowers more, in r²SCAN+rVV10, PBEsol and the LDA: 1 value is off by 39%, 54% and 17%, or with signs 39%, 54% and 17% (mark 30%); the sign is right in 1, 1 and 1 of 1 (mark 100%). That misses.", "Undoped oxides' soft modes at room temperature, in r²SCAN+rVV10, PBEsol and the LDA: 11 values are off by a mean 17%, 27% and 15%, or with signs −14%, −27% and −9% (mark 15%). That misses.", "Lattice constants from rutile to RuO₂, IrO₂ and SnO₂, in r²SCAN+rVV10, PBEsol and the LDA: 6 changes are off by 10%, 17% and 16% of their mean size (mark 20%); the sign is right in 6, 6 and 6 of 6 (mark 100%). That passes.", "Undoped oxides' lattice constants at room temperature, in r²SCAN+rVV10, PBEsol and the LDA: 12 values are off by a mean 0.2%, 0.3% and 1.2%, or with signs −0.2%, −0.3% and −1.2% (mark 0.5%). That passes.", "Undoped oxides' optical permittivity, which for the first method is PBEsol's on its structure, in r²SCAN+rVV10, PBEsol and the LDA: 7 values are off by a mean 15%, 16% and 15%, or with signs 15%, 16% and 15% (mark 10%). That misses.", "Undoped oxides' gaps, mostly optical ones, in HSE06, the dielectric-dependent hybrid, r²SCAN+rVV10, PBEsol and the LDA: 18 values are off by a mean 8%, 6%, 29%, 42% and 40%, or with signs −2.6%, 3.0%, −29%, −42% and −40% (mark 10%); 11 changes are off by 38%, 20%, 38%, 48% and 43% of their mean size (mark 50%); the sign is right in 10, 11, 10, 9 and 10 of 11 (mark 80%). That passes.", "Undoped rutile TiO₂ is much too soft here. Its permittivity in r²SCAN+rVV10 is about 270 along a and 440 along c, against a measured 90 and 167 at room temperature, and 115 and 251 at 4 K (Samara and Peercy). So it probably turns polar too readily with strain or dopants. In PBEsol even the stress-free crystal distorts, by its vibration at (½, ½, ¼), which the real one doesn't.", "A ferroelectric cell's permittivity is that of one frozen domain. So a dopant or strain that makes it more polar can lower it here, and yet raise it at room temperature, by bringing the Curie point nearer. No such permittivity has a check against measurements.", "A finer k-mesh moved a soft mode's force constant by up to 0.1 eV/Å² in rutile, anatase and SrTiO₃, which is about 3% of a permittivity of 100, and 30% of one of 1,000. Equivalent axes can differ by as much. Four cases were repeated whole on finer meshes, which moved their gaps by under 1%.", "In the first 63 repeats in Quantum ESPRESSO, with other potentials, PBEsol's 1/ε differed by a median 3%. Soft crystals differed more: KTaO₃'s permittivity was about 330 here and 2,500 there, and BaO's 109 and 75.", "A doped cell is one arrangement, and not an average over them. So the arrangement, and the cell's shape, can decide the sign of a change, and of a trend with the share.", "The learned potential slightly favours polar forms. Of the first 135 cells that were searched again from another seed, two ended lower, by 1 and 4 meV per formula unit. "], "doubts": ["Some of these results are doubtful; see the notes after them."], "static_permittivity_normal_to_the_film": {"PBEsol": 97.6, "LDA": 79.6}, "principal_static_permittivities": {"PBEsol": [56.0, 93.4, 133], "LDA": [50.7, 81.7, 173]}, "normal to the film": {"static_permittivity's_numerical_range": {"PBEsol": [91.0, 106], "LDA": [75.6, 84.3]}, "permittivity_between_fields_of_±1_MV_per_cm": {"PBEsol": 102, "LDA": 79.3}, "polarisation_gained_in_each_field_uC_per_cm2": {"PBEsol": [7.18, 10.77], "LDA": [6.03, 7.84]}, "energy_stored_in_each_field_J_per_cm3": {"PBEsol": [3.34, 5.7], "LDA": [2.85, 4.03]}}, "its_share_of_the_ions'_permittivity": {"PBEsol": [0.16, 0.34, 0.21], "LDA": [0.4, 0.4, 0.14]}, "the_cell's_lowest_and_highest_optical_vibration_per_cm": {"PBEsol": [62, 834]}, "gap_eV": {"PBEsol": 2.07, "LDA": 2.03, "HSE06": 3.69, "dielectric-dependent hybrid": 3.54}, "dielectric-dependent_hybrid's_share_of_exact_exchange": 0.156, "space_group": {"r²SCAN+rVV10": "Cm, whose arrangement is itself polar", "PBEsol": "P1, with a polar distortion", "LDA": "Cm, whose arrangement is itself polar"}, "a_b_c_A": {"PBEsol": [4.593, 4.596, 2.968], "LDA": [4.55, 4.55, 2.946]}, "angles_deg": {"PBEsol": [89.8, 89.8, 88.1], "LDA": [89.8, 89.8, 88.2]}, "volume_per_formula_unit_A3": {"PBEsol": 31.32, "LDA": 30.48}, "polarisation_of_the_ions'_shifts_by_formal_charges_uC_per_cm2": {"PBEsol": 12.9, "LDA": 12.1}, "as_a_film": {"energy_over_the_stress-free_cell_meV_per_formula_unit": {"PBEsol": 0.0, "LDA": 0.0}}, "changes": {"from": "rutile TiO₂ with 2 Ga for Ti and 1 O vacancy in 8 formula units, in the lowest arrangement found, stress-free", "the gap, in eV": {"PBEsol": 0.0, "LDA": 0.0, "HSE06": 0.0, "dielectric-dependent hybrid": 0.0, "methods_agree_on_the_sign": "too close to tell"}}, "notes_on_the_results": {"doubts": ["The cell has a polar distortion in PBEsol but not in r²SCAN+rVV10 and the LDA, so their static permittivities may lie on opposite sides of a polar instability.", "The dopants have one of several orientations to the film, the same at every strain. In the stress-free cell, PBEsol's permittivity is 97.8 normal to this plane, and 97.8 to 125 over the planes that are equivalent without dopants or distortions.", "In r²SCAN+rVV10 and PBEsol the cell is polar, so its permittivity may be a frozen ferroelectric's, and far from that at room temperature."]}, "run_times": ["a search with the learned potential PET-MAD, 2 runs (23 atoms): 55 to 77 s each on 16 vCPUs (AMD EPYC, Intel Xeon).", "a search with the learned potential PET-MAD (23 atoms): 175 s on 32 vCPUs (AMD EPYC).", "PBEsol relaxation in VASP, 10 runs (23 atoms): 170 to 576 s each on 16 vCPUs (AMD EPYC, Intel Xeon).", "PBEsol forces on displaced atoms in VASP, 20 runs (23 atoms): 584 to 1,395 s each on 16 vCPUs (AMD EPYC, Intel Xeon).", "r²SCAN+rVV10 relaxation in VASP, 4 runs (23 atoms): 1,255 to 2,504 s each on 16 vCPUs (AMD EPYC).", "PBEsol permittivity and Born charges by perturbation theory in VASP, 4 runs (23 atoms): 831 to 1,262 s each on 16 vCPUs (AMD EPYC, Intel Xeon).", "r²SCAN+rVV10 forces on displaced atoms in VASP, 13 runs (23 atoms): 464 to 1,216 s each on 16 vCPUs (AMD EPYC, Intel Xeon).", "r²SCAN+rVV10 forces on a crystal that slides across the grid in VASP, 3 runs (23 atoms): 690 to 1,911 s each on 16 vCPUs (AMD EPYC, Intel Xeon).", "r²SCAN+rVV10 relaxation under constant forces in VASP, 7 runs (23 atoms): 1,020 to 1,946 s each on 16 vCPUs (AMD EPYC).", "PBEsol relaxation under constant forces in VASP, 4 runs (23 atoms): 437 to 706 s each on 16 vCPUs (AMD EPYC).", "LDA relaxation in VASP, 2 runs (23 atoms): 571 to 646 s each on 16 vCPUs (AMD EPYC).", "LDA forces on displaced atoms in VASP, 2 runs (23 atoms): 1,053 to 1,171 s each on 16 vCPUs (AMD EPYC).", "LDA permittivity and Born charges by perturbation theory in VASP, 2 runs (23 atoms): 653 to 772 s each on 16 vCPUs (AMD EPYC).", "LDA relaxation under constant forces in VASP, 4 runs (23 atoms): 248 to 398 s each on 16 vCPUs (AMD EPYC).", "r²SCAN+rVV10 levels on a fine mesh in VASP (23 atoms): 627 s on 16 vCPUs (AMD EPYC).", "PBEsol levels on a fine mesh in VASP, 3 runs (23 atoms): 160 to 323 s each on 16 vCPUs (AMD EPYC, Intel Xeon).", "LDA levels on a fine mesh in VASP (23 atoms): 276 s on 16 vCPUs (AMD EPYC).", "HSE06 single point in VASP, 2 runs (23 atoms): 617 to 667 s each on 32 vCPUs (AMD EPYC).", "dielectric-dependent hybrid single point in VASP (23 atoms): 452 s on 32 vCPUs (AMD EPYC)."]}